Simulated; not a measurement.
{"formula": "Sr5Nb4O15", "space_group": "P-3c1", "property": "vacancy", "of": {"defect": "Sr vacancy", "site": ["Sr", "4d", "1/3", "2/3", 0.0297], "charge": 0}, "method": {"name": "r²SCAN supercell, relaxed in a fixed cell", "program": "dft", "known_error": "In 25 pure metals the vacancy's energy was 0.3 eV from the measured one on average and up to 1.1 eV off, and five vacancies other than O's in compounds with a gap were 0.2 to 1.1 eV too low; no alloy or metallic compound was checked, and of magnetic compounds only two oxides, whose O vacancies were 0.3 and 0.9 eV too high."}, "notes": ["It is in a supercell of 144 atoms that repeats every 9.8 Å.", "In the compound the chemical potential of Sr is at most its element's, and wherever it is lower, the vacancy costs less by as much.", "Only the neutral defect was calculated, though in a crystal with a gap a charged one may cost less.", "An element's sites are numbered in the order in which the structure lists them.", "The remaining notes are on the crystal's structure and ground state.", "In a wide-gap oxide of Ti, V, Nb, Ta, Mo or W, the gap in r²SCAN is typically 0 to 15% below the measured edge of absorption, by our tests."], "structure": {"cell": {"a": 5.671, "c": 22.955}, "sites": [["Sr", "2a", 0, 0, 0.25], ["Sr", "4d", "1/3", "2/3", 0.0297], ["Sr", "4d", "1/3", "2/3", 0.3584], ["Nb", "4c", 0, 0, 0.0906], ["Nb", "4d", "1/3", "2/3", 0.1972], ["O", "6f", 0.4571, 0, 0.25], ["O", "12g", 0.1025, 0.3322, 0.4444], ["O", "12g", 0.12, 0.3321, 0.6539]], "relaxed_in": "r²SCAN", "starting_structure": "a measured one from the Crystallography Open Database"}, "values": {"formation_energy_with_its_atom_put_in_its_element_eV": 9.44, "element_as": "fcc Sr (space group Fm-3m, ferromagnetic in r²SCAN, unlike the real metal; the moments lower that metal by about 8 meV per Sr atom)", "change_of_net_moment_muB": 0.0}, "ground_state": {"method": "r²SCAN", "program": "dft", "energy_above_hull_meV_per_atom": 0, "magnetic_order": "none"}, "notes_on_the_results": {"notes": ["Of the sites that DFT relaxed, the cheapest is Sr2. With no atom moved, it would take 11.43 eV in a run without spin, and perhaps far less with spin.", "Relaxing moves the nearest atoms: 6 O by between 0.30 Å inwards and 0.24 Å outwards. That counts only the distance from the site, and the whole move is up to 1.05 Å. The distances that shorten by 0.4 Å or more, to under 3.6 Å, are 2 O–Sr from 3.25 to 2.75 Å, 1 O–Sr from 3.25 to 2.85 Å, 1 O–O from 2.75 to 1.48 Å, 1 Nb–O from 4.09 to 3.22 Å and 1 O–O from 3.57 to 3.01 Å.", "The crystal's gap in r²SCAN is 3.42 eV, and the vacancy leaves no level deep in it, and no free electrons or holes. Its empty levels lie down to about 0.2 eV under the conduction band.", "A learned potential (PET-OMat) gave DFT its first guesses, and found no other low minimum by pushing the atoms around this vacancy. 12 further starting structures for DFT had a new bond between two of the vacancy's anions. One of those gave the lowest form. Also relaxed: Sr3 from a starting structure with bonded anions, 0.26 eV higher (its largest move is O's 1.09 Å and its shortest new contact is O–O at 1.48 Å); Sr2 from a starting structure with bonded anions, 0.29 eV higher (its largest move is O's 0.92 Å and its shortest new contact is O–O at 1.48 Å); Sr1 from a starting structure with bonded anions, 0.50 eV higher (its largest move is O's 1.64 Å and its shortest new contact is O–O at 1.47 Å); Sr3 from a starting structure with bonded anions, 0.53 eV higher; Sr3 from a starting structure with bonded anions, 0.56 eV higher; Sr1 from a starting structure with bonded anions, 0.63 eV higher; Sr2 from a starting structure with bonded anions, 0.66 eV higher; Sr2 from its first guess, 0.75 eV higher; Sr1 from its first guess, 0.75 eV higher; Sr2 from a starting structure with bonded anions, 0.88 eV higher; Sr3 from its first guess, 0.93 eV higher; Sr1 from a starting structure with bonded anions, 0.98 eV higher; and 1 more."]}, "run_times": {"this_property": ["Choice of a supercell: 2 s on 16 vCPUs (AMD EPYC).", "The learned potential PET-OMat, relaxations of a supercell with a vacancy (143 atoms, 3 defect positions): 9.3 min on 16 vCPUs (AMD EPYC).", "r²SCAN relaxation in a fixed cell, 21 runs (4 k-points): from 45 s (143 atoms, 5 steps) to 3.3 min (143 atoms, 20 steps) on 16 vCPUs (AMD EPYC), summing to 41 min.", "r²SCAN single point, 46 runs: from 11 s (48 atoms, 36 k-points) to 2.4 min (143 atoms, 4 k-points, spin-polarised) on 16 vCPUs (AMD EPYC), summing to 59 min.", "r²SCAN single point (48 atoms, 12 k-points): 10 s on 4 vCPUs (AMD EPYC).", "Together these used 29 vCPU-hours.", "Its runs, timed or not, include those on the perfect crystal, but not any shared ones behind its element's energy."]}}